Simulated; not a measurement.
{"formula": "NaAg3Cl4", "space_group": "I-42m", "property": "orbital make-up of the electronic states", "method": {"name": "r²SCAN+rVV10, with Löwdin's projections of the states", "program": "our DFT code", "known_error": "In our tests on 61 crystals, our DFT code and VASP agreed within 0.05 eV on a centre and 1 point on a share nine times in ten, but another choice of orbitals often changes a share by 10 to 60% of itself, and typically moves a centre by 0.1 eV, or by 0.3 for an early metal's d and 0.7 for a metal's p."}, "notes": ["Our DFT code projects the states on free atoms' orbitals, made orthogonal by Löwdin's method, and our own script averages over energy, so counts and shares are approximate.", "A shell's centre is the mean energy of the middle 80% of its filled states, over all its element's atoms, and its marks are the means around their 10% and 90% points. Its count includes its share of the bonds, so a formally empty shell has one too.", "Energies are from the valence-band top, and states are counted down to −12 eV, or −17 for Cl 3p. A shell may have gaps between its marks, so its centre is a mean and needn't be a level. Weight in a distant band can pull a mark far out, and the centre too.", "The shares of the highest filled and the lowest empty state are means over any states that are degenerate with them. Those within 0.3 eV can differ, since a flatter band nearby can outweigh that state.", "The remaining notes are on the crystal's structure and ground state.", "r²SCAN+rVV10 puts Cu's and Ag's filled d levels too high, so such a compound's gap is typically 1 to 2 eV too narrow, and can close."], "caution": "Some of these results are doubtful; see the notes after them.", "values": {"filled_shells": {"Ag 4d": {"electrons_per_atom": 9.9, "centre_eV": -2.21, "lower_mark_eV": -4.0, "upper_mark_eV": -0.9}, "Cl 3p": {"electrons_per_atom": 5.6, "centre_eV": -3.12, "lower_mark_eV": -4.5, "upper_mark_eV": -0.8}}, "shares_within_0.3_eV_of_the_valence_band_top_percent": {"Ag 4d": 50, "Cl 3p": 48, "the rest": 2}, "shares_within_0.3_eV_of_the_conduction_band_bottom_percent": {"Cl 3p": 5, "Ag 4d": 3, "the rest": 92}, "shares_of_the_highest_filled_state_percent": {"Cl 3p": 50, "Ag 4d": 49, "the rest": 1}, "shares_of_the_lowest_empty_state_percent": {"Ag 4d": 3, "Cl 3p": 2, "the rest": 96}}, "structure": {"cell": {"a": 6.923, "c": 7.495}, "sites": [["Na", "2a", 0, 0, 0], ["Ag", "2b", 0, 0, 0.5], ["Ag", "4d", 0, 0.5, 0.25], ["Cl", "8i", 0.2449, 0.2449, 0.3676]], "relaxed_in": "r²SCAN+rVV10", "starting_structure": "a calculated one from the Alexandria database"}, "ground_state": {"method": "r²SCAN+rVV10", "program": "our DFT code", "energy_above_hull_meV_per_atom": 72, "magnetic_order": "none"}, "notes_on_the_results": {"notes": ["The rest of the states lies in shells that aren't named, such as most elements' outer s, or in no orbital, as between the atoms. At the conduction-band bottom it is so large that the named shells are a poor description. Most metals' empty p shells aren't projected on, so their neighbours' counts and shares take in part of that weight.", "The remaining notes are on the crystal's structure and ground state.", "The crystal's relaxation moved far from the starting structure."]}, "run_times": {"this_property": ["Our DFT code, r²SCAN+rVV10 single point with density of states (8 atoms, 5×5×5 k-mesh, 12×12×12 k-mesh for the density of states): 25 s on 16 vCPUs (Intel Xeon)."]}}